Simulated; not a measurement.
{"formula": "Ga2SeO6", "space_group": "P4_2/mnm", "property": "band gap", "method": {"name": "HSE06, without phonons or spin–orbit coupling, but for the values that name the coupling", "program": "dft", "known_error": "In our tests on 31 oxides and halides of Zn, Cd, Ga, In, Ge, Sn or Sb, HSE06's gap was nearly always narrower than the measured one, by 0.55 eV on average."}, "structure": {"cell": {"a": 4.462, "c": 8.696}, "sites": [["Ga", "4e", 0, 0, 0.3349], ["Se", "2a", 0, 0, 0], ["O", "4f", 0.2893, 0.2893, 0], ["O", "8j", 0.3122, 0.3122, 0.3443]], "relaxed_in": "r²SCAN", "starting_structure": "a calculated one from the Open Quantum Materials Database"}, "values": {"band_gap_eV": 2.35, "gap_type": "direct", "valence_top_at": "Γ", "conduction_bottom_at": "Γ", "least_direct_gap_eV": 2.35, "band_gap_with_spin_orbit_eV": 2.35}, "ground_state": {"method": "r²SCAN", "program": "dft", "energy_above_hull_meV_per_atom": 60, "band_gap_eV": 1.08, "magnetic_order": "none"}, "notes_on_the_results": {"notes": ["Spin–orbit coupling doesn't change the gap in r²SCAN on this structure, and so is taken not to change HSE06's."]}, "run_times": {"this_property": ["HSE06 single point with band energies (18 atoms, 108 k-points, bands at 1 k-point): 25 s on 16 vCPUs (AMD EPYC).", "r²SCAN+SOC single point with band energies (18 atoms, 75 k-points, with a search for the band edges over many further k-points): 9 s on 16 vCPUs (Intel Xeon).", "Together these used 9.1 vCPU-minutes.", "Of these, the runs added for a study of the band edges with spin–orbit coupling (methods run: r²SCAN+SOC) used 2.4 vCPU-minutes.", "A calculation may also rest on runs that weren't added for it."]}}